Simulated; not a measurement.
{"material": "amorphous Al₀.₇Ta₀.₃O₁.₈ on SiGe₃", "family": "amorphous insulators on silicon, germanium and other cubic channels", "design": {"channel": "SiGe3", "host": "Al", "guest": "Ta", "share": 0.3, "nitrogen": 0}, "what": "one periodic stack of amorphous Al₀.₇Ta₀.₃O₁.₈ and SiGe₃(001), with two interfaces", "formula": "Al35Ta15Ge64O106Si24", "method": "A stack is periodic, with two abrupt interfaces on SiGe₃(001), and has no native oxide, interlayer, hydrogen or fixed charge. The insulator has just enough extra anions to take the electrons of the faces' cut bonds. The channel is an unstrained, ordered cell of eight atoms, and not a random alloy. The insulator was melted and quenched between the faces by the learned potential PET-MAD, with every mass set to 25 u, under restraints that keep the channel whole, its back bonds free of anions, the anions apart and the film unpolarised. Then r²SCAN relaxed it for up to about eight steps at one k-point, with the channel's inner planes held, and lined up the two sides by the potentials at their atoms. The insulator's edges are medians over 6 cells of the glass alone, which PET-MAD quenched and r²SCAN relaxed. They are from PBE0 with 1/ε∞ of exact exchange, in one snapshot of PET-MAD's zero-point and 300 K vibrations. The channel's edges are HSE06's at r²SCAN's lattice, with the valence edge raised as spin–orbit coupling raises r²SCAN's. The code is our DFT code, but for the channel's lattice and spin–orbit shift and the glass's ε∞, which are VASP's.", "check_against_measurements": {"summary": "This method failed its check, against internal photoemission from one group on 12 channels and photoemission from seven groups on silicon. Between channels, a change in the insulator's conduction edge over the channel's valence edge was 0.68 eV off (root mean square), where 0.5 was allowed and predicting no change gives 0.70. A change of insulator was 0.69 eV off for electrons, against 0.64, and 0.87 for holes, against 0.92. Without silica, both were about twice as far off as predicting no change. Against internal photoemission, the conduction edges of insulators other than silica lay 0.5 eV too low on silicon, on average, and 0.5 eV too high on germanium. Barriers for holes were 0.7 eV too high on average, and Al₂O₃'s and HfO₂'s on silicon 0.9 to 2.3 eV too high. Nine of the alloy channels weren't compared, SiGe among them. The channel's gap, which the barrier for electrons subtracts, is unchecked, as are the density, the permittivity and the bonds.", "properties": {}}, "caveats": ["The potential feels no long-range field, and it sets where the ions near the interface end up, and so the interface's dipole. Melting eight pairs again in r²SCAN moved their mean barriers by up to 0.7 eV, and the standard errors leave that out.", "A stack has a gap if r²SCAN gives it over 0.3 eV at its one k-point. The others are averaged in, and the mean is unsound if they are the majority.", "By our own rule, a cell is partly crystallised if its cations' strongest Bragg peak is over half a perfect crystal's. Glassy ones have 0.15 to 0.4 of it, and some lie between.", "The hybrid's gaps of these glasses can miss those of real films by about 2 eV either way. Silica's is 9.9 eV against a measured 8.9 (Afanas'ev and Stesmans, 2000)."], "this_stack": {"electron_barrier_ev": 2.561, "hole_barrier_ev": 3.265, "r2scan_gap_at_one_k_point_ev": 0.57}, "mean_of_all_stacks": {"electron_barrier_ev": 2.256, "hole_barrier_ev": 3.57, "percent_with_a_gap": 90.0}, "partly_crystallised": false, "strongest_bragg_peak_of_the_cations": 0.154, "mean_atom_of_the_channel_faces": {"bonds_to_insulator_anions": 1.938, "bonds_to_insulator_cations": 0.0, "bonds_along_the_face": 0.0, "share_with_under_four_bonds": 0.062}, "largest_force_left_ev_angstrom": 0.141, "quench_ps": 13.8, "structure_from_learned_potential": {"lattice_angstrom": [[11.229, 0.0, 0.0], [0.0, 11.229, 0.0], [0.0, 0.0, 33.042]], "sites_fractional": [["Ge", 0.0101, 0.0281, 0.423], ["Ge", 0.2232, 0.2461, 0.4244], ["Ge", 0.0212, 0.5235, 0.4213], ["Ge", 0.2298, 0.7518, 0.4223], ["Ge", 0.5027, 0.0198, 0.4216], ["Ge", 0.7159, 0.2298, 0.4261], ["Ge", 0.5273, 0.5215, 0.4233], ["Ge", 0.7446, 0.766, 0.4225], ["Ge", 0.3663, 0.1351, 0.3817], ["Ge", 0.3752, 0.6324, 0.3842], ["Ge", 0.8652, 0.1315, 0.3819], ["Ge", 0.8764, 0.6335, 0.3817], ["Si", 0.1203, 0.3792, 0.3798], ["Si", 0.1236, 0.8905, 0.3805], ["Si", 0.6273, 0.376, 0.3813], ["Si", 0.6258, 0.8935, 0.3798], ["Si", 0.2516, 0.0035, 0.3398], ["Si", 0.2526, 0.5011, 0.3415], ["Si", 0.7534, 0.0031, 0.3389], ["Si", 0.7516, 0.5017, 0.3411], ["Ge", 0.9971, 0.2525, 0.3399], ["Ge", 0.0032, 0.7576, 0.34], ["Ge", 0.4992, 0.2553, 0.3403], ["Ge", 0.5041, 0.755, 0.3411], ["Ge", 0.1264, 0.1236, 0.2974], ["Ge", 0.3736, 0.3764, 0.2974], ["Ge", 0.1264, 0.6236, 0.2974], ["Ge", 0.3736, 0.8764, 0.2974], ["Ge", 0.6264, 0.1236, 0.2974], ["Ge", 0.8736, 0.3764, 0.2974], ["Ge", 0.6264, 0.6236, 0.2974], ["Ge", 0.8736, 0.8764, 0.2974], ["Ge", 0.0014, 0.9986, 0.2539], ["Ge", 0.2486, 0.2514, 0.2539], ["Ge", 0.0014, 0.4986, 0.2539], ["Ge", 0.2486, 0.7514, 0.2539], ["Ge", 0.5014, 0.9986, 0.2539], ["Ge", 0.7486, 0.2514, 0.2539], ["Ge", 0.5014, 0.4986, 0.2539], ["Ge", 0.7486, 0.7514, 0.2539], ["Ge", 0.3736, 0.1236, 0.2115], ["Ge", 0.3736, 0.6236, 0.2115], ["Ge", 0.8736, 0.1236, 0.2115], ["Ge", 0.8736, 0.6236, 0.2115], ["Si", 0.1264, 0.3764, 0.2115], ["Si", 0.1264, 0.8764, 0.2115], ["Si", 0.6264, 0.3764, 0.2115], ["Si", 0.6264, 0.8764, 0.2115], ["Si", 0.2486, 0.9986, 0.1699], ["Si", 0.2486, 0.4986, 0.1699], ["Si", 0.7486, 0.9986, 0.1699], ["Si", 0.7486, 0.4986, 0.1699], ["Ge", 0.0014, 0.2514, 0.1699], ["Ge", 0.0014, 0.7514, 0.1699], ["Ge", 0.5014, 0.2514, 0.1699], ["Ge", 0.5014, 0.7514, 0.1699], ["Ge", 0.1264, 0.1236, 0.1274], ["Ge", 0.3736, 0.3764, 0.1274], ["Ge", 0.1264, 0.6236, 0.1274], ["Ge", 0.3736, 0.8764, 0.1274], ["Ge", 0.6264, 0.1236, 0.1274], ["Ge", 0.8736, 0.3764, 0.1274], ["Ge", 0.6264, 0.6236, 0.1274], ["Ge", 0.8736, 0.8764, 0.1274], ["Ge", 0.9996, 0.0032, 0.0805], ["Ge", 0.2537, 0.2437, 0.0833], ["Ge", 0.0087, 0.496, 0.0844], ["Ge", 0.2468, 0.7492, 0.0841], ["Ge", 0.5038, 0.9986, 0.0826], ["Ge", 0.7553, 0.2438, 0.0801], ["Ge", 0.5095, 0.4947, 0.0841], ["Ge", 0.7544, 0.7439, 0.0846], ["Ge", 0.3751, 0.1175, 0.0373], ["Ge", 0.3721, 0.6136, 0.0457], ["Ge", 0.8719, 0.115, 0.0302], ["Ge", 0.8848, 0.6211, 0.0425], ["Si", 0.1365, 0.3742, 0.043], ["Si", 0.1326, 0.8796, 0.0408], ["Si", 0.6374, 0.3779, 0.0392], ["Si", 0.6326, 0.8688, 0.0437], ["Si", 0.2785, 0.9628, 0.996], ["Si", 0.2813, 0.4713, 0.002], ["Si", 0.752, 0.9505, 0.9915], ["Si", 0.7932, 0.4757, 0.0003], ["Ge", 0.0085, 0.2739, 0.9944], ["Ge", 0.9892, 0.7697, 1.0], ["Ge", 0.4961, 0.2632, 0.9971], ["Ge", 0.4866, 0.7534, 0.0065], ["Al", 0.8395, 0.248, 0.5142], ["O", 0.176, 0.6137, 0.6306], ["Al", 0.5277, 0.6428, 0.6968], ["Al", 0.3381, 0.8095, 0.8702], ["O", 0.962, 0.4606, 0.8272], ["Al", 0.1931, 0.6722, 0.7956], ["O", 0.4676, 0.322, 0.6758], ["O", 0.666, 0.3061, 0.7318], ["O", 0.016, 0.0069, 0.6374], ["Al", 0.1263, 0.9419, 0.7616], ["O", 0.532, 0.6815, 0.9616], ["Al", 0.8891, 0.6003, 0.7386], ["Al", 0.0037, 0.8606, 0.8432], ["O", 0.642, 0.5916, 0.8826], ["Al", 0.3692, 0.2995, 0.8445], ["O", 0.9053, 0.317, 0.7794], ["O", 0.8389, 0.9242, 0.6814], ["O", 0.6172, 0.4683, 0.8028], ["O", 0.3595, 0.7504, 0.6012], ["O", 0.5696, 0.6717, 0.5425], ["O", 0.7307, 0.7846, 0.478], ["O", 0.1247, 0.2427, 0.8132], ["O", 0.4805, 0.1201, 0.7268], ["Ta", 0.3511, 0.4014, 0.5114], ["O", 0.5448, 0.113, 0.5821], ["Al", 0.1715, 0.9801, 0.9044], ["O", 0.5989, 0.1319, 0.4467], ["O", 0.7629, 0.7883, 0.6234], ["Al", 0.0715, 0.4358, 0.7092], ["O", 0.4698, 0.2943, 0.5247], ["Ta", 0.7708, 0.817, 0.7231], ["O", 0.62, 0.7617, 0.712], ["Ta", 0.4974, 0.4248, 0.634], ["O", 0.4055, 0.8806, 0.7456], ["O", 0.0554, 0.891, 0.8909], ["Ta", 0.5657, 0.456, 0.8553], ["O", 0.298, 0.7356, 0.9175], ["O", 0.5698, 0.5638, 0.6535], ["Al", 0.6229, 0.8982, 0.9082], ["O", 0.6386, 0.6403, 0.433], ["Al", 0.0689, 0.3964, 0.5541], ["O", 0.1453, 0.6194, 0.4249], ["O", 0.4922, 0.8124, 0.8909], ["O", 0.8862, 0.8956, 0.5568], ["O", 0.2308, 0.8001, 0.4728], ["Ta", 0.4314, 0.0279, 0.7684], ["Ta", 0.6531, 0.6317, 0.4973], ["O", 0.5066, 0.3071, 0.8693], ["Al", 0.5692, 0.2245, 0.7005], ["Al", 0.9527, 0.5951, 0.5089], ["Ta", 0.8623, 0.317, 0.8385], ["O", 0.9119, 0.5485, 0.6195], ["Al", 0.4499, 0.674, 0.9176], ["O", 0.2131, 0.3581, 0.5367], ["O", 0.1672, 0.5146, 0.8127], ["O", 0.9399, 0.3936, 0.6855], ["O", 0.2203, 0.9984, 0.9537], ["O", 0.305, 0.3482, 0.4576], ["O", 0.7936, 0.9642, 0.7548], ["O", 0.7933, 0.5718, 0.5147], ["O", 0.9087, 0.6191, 0.8831], ["O", 0.3006, 0.6938, 0.8364], ["O", 0.7587, 0.5545, 0.9608], ["O", 0.867, 0.1793, 0.7104], ["Al", 0.066, 0.3918, 0.7897], ["Al", 0.305, 0.7646, 0.7284], ["Al", 0.0321, 0.583, 0.8512], ["O", 0.7312, 0.3836, 0.8639], ["Ta", 0.1641, 0.0006, 0.6622], ["Ta", 0.1948, 0.1028, 0.826], ["O", 0.6587, 0.9712, 0.9551], ["O", 0.2232, 0.1458, 0.6848], ["O", 0.3859, 0.8685, 0.9892], ["O", 0.096, 0.2751, 0.9506], ["Al", 0.8638, 0.6786, 0.6399], ["O", 0.1572, 0.1281, 0.8836], ["O", 0.7087, 0.2226, 0.5432], ["O", 0.5363, 0.5052, 0.4779], ["O", 0.2326, 0.5438, 0.9647], ["Al", 0.2678, 0.8762, 0.571], ["O", 0.0491, 0.988, 0.7191], ["Al", 0.2061, 0.4574, 0.63], ["O", 0.0324, 0.5447, 0.7444], ["O", 0.2476, 0.3527, 0.8744], ["O", 0.0816, 0.3854, 0.6083], ["O", 0.6435, 0.1725, 0.6585], ["O", 0.2021, 0.4108, 0.68], ["O", 0.2767, 0.9503, 0.8627], ["Al", 0.2474, 0.2846, 0.7133], ["Ta", 0.8719, 0.9143, 0.6162], ["O", 0.6703, 1.0, 0.5135], ["O", 0.7827, 0.2957, 0.4669], ["O", 0.1474, 0.5682, 0.8877], ["O", 0.2243, 0.8402, 0.6804], ["O", 0.8882, 0.0978, 0.5078], ["O", 0.6564, 0.9937, 0.8685], ["Al", 0.8959, 0.0358, 0.7158], ["O", 0.3037, 0.6216, 0.7572], ["O", 0.3491, 0.4477, 0.6098], ["Al", 0.9333, 0.3991, 0.6318], ["Al", 0.3829, 0.4849, 0.7638], ["O", 0.9101, 0.9359, 0.4524], ["O", 0.3611, 0.1578, 0.82], ["O", 0.8, 0.1561, 0.8255], ["Al", 0.0679, 0.6602, 0.5921], ["O", 0.2461, 0.9707, 0.6141], ["Al", 0.12, 0.2786, 0.8987], ["O", 0.8676, 0.866, 0.9831], ["O", 0.382, 0.3753, 0.9894], ["O", 0.7429, 0.7977, 0.9114], ["Ta", 0.7373, 0.0045, 0.8202], ["Al", 0.8382, 0.3194, 0.7282], ["O", 0.3599, 0.56, 0.5306], ["Al", 0.1191, 0.8127, 0.5129], ["O", 0.1977, 0.9494, 0.5252], ["O", 0.8332, 0.2926, 0.6162], ["O", 0.8616, 0.6858, 0.6931], ["O", 0.1183, 0.3268, 0.743], ["O", 0.9725, 0.2848, 0.8782], ["O", 0.3858, 0.8336, 0.5342], ["O", 0.046, 0.7093, 0.9557], ["O", 0.1796, 0.7981, 0.7605], ["O", 0.6002, 0.3527, 0.6], ["O", 0.5762, 0.9969, 0.794], ["Al", 0.1711, 0.6489, 0.9326], ["Al", 0.336, 0.928, 0.4946], ["O", 0.9474, 0.3303, 0.5357], ["O", 0.4258, 0.5458, 0.8861], ["Ta", 0.5536, 0.1335, 0.5283], ["O", 0.3935, 0.4455, 0.8194], ["O", 0.7879, 0.4844, 0.7376], ["O", 0.25, 0.0392, 0.7706], ["O", 0.9867, 0.7444, 0.4994], ["O", 0.3536, 0.3436, 0.7456], ["O", 0.0436, 0.5553, 0.551], ["O", 0.9849, 0.4933, 0.4705], ["O", 0.8537, 0.895, 0.8325], ["O", 0.7806, 0.0482, 0.6049], ["O", 0.8867, 0.3767, 0.9846], ["Al", 0.6434, 0.4505, 0.7517], ["Al", 0.2793, 0.5242, 0.857], ["Ta", 0.7733, 0.6403, 0.9116], ["O", 0.4139, 0.9151, 0.4467], ["O", 0.985, 0.7673, 0.6201], ["Ta", 0.8271, 0.9482, 0.5067], ["O", 0.0551, 0.7196, 0.8241], ["O", 0.5182, 0.5324, 0.7354], ["O", 0.4186, 0.0602, 0.5075], ["O", 0.3823, 0.6904, 0.6866], ["Al", 0.4149, 0.6926, 0.5539], ["O", 0.0717, 0.9785, 0.8106], ["Al", 0.285, 0.7247, 0.6462], ["O", 0.1551, 0.7614, 0.5625], ["O", 0.8301, 0.7232, 0.7651], ["O", 0.1196, 0.1342, 0.4439], ["Ta", 0.7006, 0.1996, 0.6064]]}, "structure_after_r2scan": {"lattice_angstrom": [[11.229, 0.0, 0.0], [0.0, 11.229, 0.0], [0.0, 0.0, 33.042]], "sites_fractional": [["Ge", 0.0103, 0.0262, 0.4224], ["Ge", 0.2203, 0.2441, 0.4246], ["Ge", 0.0226, 0.522, 0.4223], ["Ge", 0.2288, 0.7479, 0.4212], ["Ge", 0.5034, 0.0159, 0.4222], ["Ge", 0.7143, 0.2283, 0.4263], ["Ge", 0.5249, 0.5197, 0.4227], ["Ge", 0.7405, 0.7627, 0.4207], ["Ge", 0.3657, 0.1327, 0.3832], ["Ge", 0.3753, 0.6316, 0.3841], ["Ge", 0.8646, 0.1309, 0.3824], ["Ge", 0.877, 0.6322, 0.3829], ["Si", 0.1191, 0.3784, 0.3804], ["Si", 0.1239, 0.8884, 0.3805], ["Si", 0.6264, 0.375, 0.382], ["Si", 0.6269, 0.8948, 0.3795], ["Si", 0.2513, 0.0031, 0.3397], ["Si", 0.2518, 0.5003, 0.3412], ["Si", 0.7546, 0.0034, 0.3382], ["Si", 0.7513, 0.5014, 0.3411], ["Ge", 0.9969, 0.2523, 0.3397], ["Ge", 0.0027, 0.7565, 0.3398], ["Ge", 0.4983, 0.2534, 0.3403], ["Ge", 0.5052, 0.7548, 0.3408], ["Ge", 0.1264, 0.1236, 0.2974], ["Ge", 0.3736, 0.3764, 0.2974], ["Ge", 0.1264, 0.6236, 0.2974], ["Ge", 0.3736, 0.8764, 0.2974], ["Ge", 0.6264, 0.1236, 0.2974], ["Ge", 0.8736, 0.3764, 0.2974], ["Ge", 0.6264, 0.6236, 0.2974], ["Ge", 0.8736, 0.8764, 0.2974], ["Ge", 0.0014, 0.9986, 0.2539], ["Ge", 0.2486, 0.2514, 0.2539], ["Ge", 0.0014, 0.4986, 0.2539], ["Ge", 0.2486, 0.7514, 0.2539], ["Ge", 0.5014, 0.9986, 0.2539], ["Ge", 0.7486, 0.2514, 0.2539], ["Ge", 0.5014, 0.4986, 0.2539], ["Ge", 0.7486, 0.7514, 0.2539], ["Ge", 0.3736, 0.1236, 0.2115], ["Ge", 0.3736, 0.6236, 0.2115], ["Ge", 0.8736, 0.1236, 0.2115], ["Ge", 0.8736, 0.6236, 0.2115], ["Si", 0.1264, 0.3764, 0.2115], ["Si", 0.1264, 0.8764, 0.2115], ["Si", 0.6264, 0.3764, 0.2115], ["Si", 0.6264, 0.8764, 0.2115], ["Si", 0.2486, 0.9986, 0.1699], ["Si", 0.2486, 0.4986, 0.1699], ["Si", 0.7486, 0.9986, 0.1699], ["Si", 0.7486, 0.4986, 0.1699], ["Ge", 0.0014, 0.2514, 0.1699], ["Ge", 0.0014, 0.7514, 0.1699], ["Ge", 0.5014, 0.2514, 0.1699], ["Ge", 0.5014, 0.7514, 0.1699], ["Ge", 0.1264, 0.1236, 0.1274], ["Ge", 0.3736, 0.3764, 0.1274], ["Ge", 0.1264, 0.6236, 0.1274], ["Ge", 0.3736, 0.8764, 0.1274], ["Ge", 0.6264, 0.1236, 0.1274], ["Ge", 0.8736, 0.3764, 0.1274], ["Ge", 0.6264, 0.6236, 0.1274], ["Ge", 0.8736, 0.8764, 0.1274], ["Ge", 0.9965, 0.0033, 0.0804], ["Ge", 0.2515, 0.245, 0.0836], ["Ge", 0.0082, 0.4951, 0.0853], ["Ge", 0.2456, 0.7494, 0.085], ["Ge", 0.5032, 0.9959, 0.0829], ["Ge", 0.7569, 0.2407, 0.0811], ["Ge", 0.5046, 0.4978, 0.0851], ["Ge", 0.7512, 0.7454, 0.085], ["Ge", 0.3635, 0.104, 0.0377], ["Ge", 0.3654, 0.6127, 0.0455], ["Ge", 0.865, 0.1095, 0.029], ["Ge", 0.8807, 0.6192, 0.0442], ["Si", 0.1288, 0.3697, 0.0427], ["Si", 0.1244, 0.8729, 0.0414], ["Si", 0.6394, 0.3804, 0.0426], ["Si", 0.6263, 0.8636, 0.0426], ["Si", 0.2648, 0.9492, 0.9949], ["Si", 0.2714, 0.4691, 0.0035], ["Si", 0.7449, 0.9423, 0.9907], ["Si", 0.79, 0.475, 0.0025], ["Ge", 0.9988, 0.2669, 0.9958], ["Ge", 0.9818, 0.7631, 0.0004], ["Ge", 0.4771, 0.2727, 0.0138], ["Ge", 0.4805, 0.7481, 0.0057], ["Al", 0.8325, 0.2407, 0.5157], ["O", 0.1705, 0.6044, 0.629], ["Al", 0.5101, 0.6202, 0.6976], ["Al", 0.3235, 0.7927, 0.8692], ["O", 0.9431, 0.4388, 0.8291], ["Al", 0.1736, 0.6534, 0.7958], ["O", 0.4488, 0.3004, 0.6766], ["O", 0.643, 0.2801, 0.7331], ["O", 0.0035, 0.9781, 0.6359], ["Al", 0.1084, 0.9212, 0.7612], ["O", 0.5189, 0.6733, 0.9606], ["Al", 0.8671, 0.5743, 0.7369], ["Al", 0.9848, 0.8414, 0.8431], ["O", 0.6247, 0.5663, 0.8855], ["Al", 0.3475, 0.2822, 0.8454], ["O", 0.8849, 0.3011, 0.7791], ["O", 0.8262, 0.9008, 0.6806], ["O", 0.5984, 0.447, 0.8032], ["O", 0.3581, 0.7443, 0.6013], ["O", 0.5697, 0.6725, 0.5408], ["O", 0.7327, 0.7815, 0.476], ["O", 0.0984, 0.2241, 0.8137], ["O", 0.4601, 0.092, 0.7252], ["Ta", 0.3424, 0.3976, 0.5131], ["O", 0.5326, 0.0944, 0.5781], ["Al", 0.1537, 0.9608, 0.9038], ["O", 0.5955, 0.1325, 0.4473], ["O", 0.7451, 0.766, 0.623], ["Al", 0.0514, 0.4105, 0.7091], ["O", 0.4608, 0.2896, 0.5257], ["Ta", 0.7553, 0.7916, 0.7214], ["O", 0.6028, 0.7386, 0.7118], ["Ta", 0.4812, 0.4023, 0.6348], ["O", 0.3874, 0.8526, 0.746], ["O", 0.0359, 0.8732, 0.8908], ["Ta", 0.5477, 0.4352, 0.8559], ["O", 0.2852, 0.7216, 0.9169], ["O", 0.5525, 0.54, 0.655], ["Al", 0.6097, 0.883, 0.9072], ["O", 0.6346, 0.6396, 0.4323], ["Al", 0.0574, 0.3927, 0.5556], ["O", 0.1475, 0.6156, 0.4283], ["O", 0.4786, 0.7963, 0.8892], ["O", 0.8742, 0.8803, 0.5565], ["O", 0.2314, 0.801, 0.4717], ["Ta", 0.4126, 0.0007, 0.7672], ["Ta", 0.6523, 0.6291, 0.4958], ["O", 0.4838, 0.29, 0.8711], ["Al", 0.549, 0.1994, 0.7003], ["Al", 0.9502, 0.5932, 0.5086], ["Ta", 0.8448, 0.2945, 0.8386], ["O", 0.8523, 0.5092, 0.6201], ["Al", 0.437, 0.6587, 0.9165], ["O", 0.2034, 0.3586, 0.5388], ["O", 0.1458, 0.4979, 0.8138], ["O", 0.921, 0.3669, 0.6859], ["O", 0.2042, 0.9819, 0.953], ["O", 0.2965, 0.3455, 0.4596], ["O", 0.7776, 0.9382, 0.754], ["O", 0.7921, 0.5692, 0.5134], ["O", 0.8929, 0.5985, 0.8841], ["O", 0.283, 0.6766, 0.8358], ["O", 0.7472, 0.5518, 0.9638], ["O", 0.8438, 0.1548, 0.7119], ["Al", 0.0414, 0.3762, 0.7885], ["Al", 0.2846, 0.7403, 0.728], ["Al", 0.0154, 0.5627, 0.8515], ["O", 0.7116, 0.3579, 0.864], ["Ta", 0.1503, 0.9838, 0.6616], ["Ta", 0.1731, 0.0859, 0.8258], ["O", 0.6515, 0.9577, 0.9538], ["O", 0.2053, 0.129, 0.6852], ["O", 0.3795, 0.8647, 0.9891], ["O", 0.0812, 0.2617, 0.951], ["Al", 0.8407, 0.6487, 0.6373], ["O", 0.1371, 0.1088, 0.8836], ["O", 0.6999, 0.2125, 0.5436], ["O", 0.5348, 0.5028, 0.4771], ["O", 0.2255, 0.5337, 0.9644], ["Al", 0.2685, 0.8756, 0.5705], ["O", 0.0329, 0.9686, 0.7187], ["Al", 0.1911, 0.4458, 0.631], ["O", 0.0081, 0.5144, 0.7461], ["O", 0.2264, 0.3351, 0.8749], ["O", 0.0625, 0.3799, 0.61], ["O", 0.6242, 0.1486, 0.6584], ["O", 0.1847, 0.3961, 0.6809], ["O", 0.2584, 0.9317, 0.8627], ["Al", 0.2313, 0.2667, 0.7136], ["Ta", 0.8547, 0.89, 0.6155], ["O", 0.6662, 0.9939, 0.5109], ["O", 0.7819, 0.2889, 0.468], ["O", 0.1315, 0.5527, 0.8883], ["O", 0.2119, 0.8244, 0.6795], ["O", 0.8856, 0.0915, 0.5117], ["O", 0.641, 0.9784, 0.8674], ["Al", 0.8785, 0.0122, 0.7155], ["O", 0.2816, 0.5989, 0.7573], ["O", 0.3329, 0.4274, 0.6108], ["Al", 0.9098, 0.3735, 0.6317], ["Al", 0.3629, 0.4643, 0.7643], ["O", 0.9131, 0.9367, 0.4535], ["O", 0.3368, 0.1423, 0.8211], ["O", 0.7855, 0.1333, 0.8235], ["Al", 0.0719, 0.6601, 0.5898], ["O", 0.2395, 0.9627, 0.6147], ["Al", 0.0997, 0.2591, 0.8987], ["O", 0.86, 0.8571, 0.9828], ["O", 0.3778, 0.3747, 0.9914], ["O", 0.7271, 0.7805, 0.9098], ["Ta", 0.7203, 0.983, 0.8187], ["Al", 0.8169, 0.2964, 0.7282], ["O", 0.3592, 0.5565, 0.5321], ["Al", 0.1207, 0.8128, 0.5117], ["O", 0.1998, 0.9475, 0.5248], ["O", 0.8253, 0.2529, 0.6172], ["O", 0.8461, 0.661, 0.6914], ["O", 0.1022, 0.3051, 0.7434], ["O", 0.95, 0.2615, 0.8798], ["O", 0.3865, 0.8325, 0.5345], ["O", 0.0381, 0.6982, 0.9569], ["O", 0.1587, 0.776, 0.7596], ["O", 0.5879, 0.3291, 0.6025], ["O", 0.5567, 0.9744, 0.7937], ["Al", 0.1588, 0.6356, 0.9322], ["Al", 0.3372, 0.9224, 0.4932], ["O", 0.9363, 0.3262, 0.5378], ["O", 0.4079, 0.5294, 0.886], ["Ta", 0.5477, 0.1281, 0.5252], ["O", 0.3729, 0.4269, 0.8199], ["O", 0.7635, 0.4605, 0.7359], ["O", 0.2335, 0.0159, 0.7714], ["O", 0.9895, 0.7412, 0.4993], ["O", 0.3369, 0.3221, 0.7467], ["O", 0.0337, 0.5521, 0.5528], ["O", 0.9874, 0.489, 0.4716], ["O", 0.8341, 0.872, 0.8323], ["O", 0.7572, 0.0194, 0.6056], ["O", 0.8806, 0.3748, 0.9865], ["Al", 0.6212, 0.4257, 0.7519], ["Al", 0.2613, 0.5074, 0.8571], ["Ta", 0.7576, 0.6237, 0.9121], ["O", 0.4232, 0.9033, 0.447], ["O", 0.9643, 0.7343, 0.618], ["Ta", 0.824, 0.9433, 0.5063], ["O", 0.0362, 0.7004, 0.8245], ["O", 0.4977, 0.5117, 0.7366], ["O", 0.4127, 0.0605, 0.5021], ["O", 0.3651, 0.6685, 0.6869], ["Al", 0.4169, 0.6907, 0.5539], ["O", 0.053, 0.9574, 0.8101], ["Al", 0.2799, 0.7138, 0.6451], ["O", 0.1542, 0.7627, 0.5621], ["O", 0.8124, 0.698, 0.7638], ["O", 0.1175, 0.1321, 0.4442], ["Ta", 0.6846, 0.1747, 0.6066]]}, "definitions": "The barrier for holes is the channel's valence edge less the insulator's, and that for electrons is the insulator's conduction edge less the channel's. By our own rule, the glass's valence edge passes over one filled level for every 20 anions, which in oxides usually puts it 0.2 to 0.7 eV under the highest, and with nitrogen can put it further. Its conduction edge passes over up to as many empty levels that are spread over fewer than ten atoms.", "run_times": ["r²SCAN and HSE06 on the channel's crystal in our DFT code (8 atoms): 227 s on 16 vCPUs (AMD EPYC).", "melt, quench and vibrations of the glass with PET-MAD, 6 runs (112 atoms): 2,034 to 2,178 s each on 4 vCPUs (AMD EPYC).", "r²SCAN relaxation of the glass in our DFT code, 6 runs (112 atoms): 104 to 454 s each on 16 vCPUs (AMD EPYC, Intel Xeon).", "levels of the glass in our DFT code, once with HSE06 and twice with dielectric-dependent PBE0, 6 runs (112 atoms): 170 to 621 s each on 16 vCPUs (AMD EPYC, Intel Xeon).", "melt and quench of the insulator on the channel with PET-MAD, 10 runs (244 atoms): 523 to 1,383 s each on 16 vCPUs (Intel Xeon).", "r²SCAN relaxation of the stack in our DFT code, 10 runs (244 atoms): 176 to 555 s each on 16 vCPUs (AMD EPYC, Intel Xeon)."]}